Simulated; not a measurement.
{"formula": "K3Y2PuO6", "space_group": "C2/m", "property": "magnetic ground state among collinear orders", "method": {"name": "r²SCAN", "program": "dft", "known_error": "On compounds of Ce, Yb and the actinides in our tests, it told rightly whether a magnet has a net moment or is an antiferromagnet in 29 of 41, and gave moments to 30 of 43 that have no magnetic order."}, "notes": ["The moments are spins alone, and a site's is that within a sphere whose radius is about 0.4 of its atom's shortest bond.", "The values with spin–orbit coupling rest on a further run, with no atom moved and the spins started along c. All the others leave it out. A small change in an actinide's spin doesn't show that the coupling matters little.", "A partly filled 5f shell has several states in r²SCAN, and a calculation can end in one that is up to 0.1 eV per atom above the lowest, with another gap and another ranking of the magnetic orders.", "The moments on plutonium are the spins alone, without the orbital moment, which opposes the spin and is usually as large or larger. The real moments on plutonium, and their order, may be quite different, or they may vanish. With five 5f electrons plutonium's real moment is about 1 μB at most, and with six it is zero, so a larger spin here doesn't mean a larger real moment.", "r²SCAN puts the filled 5f levels of plutonium too high and the empty ones too low, so the real gap may be much wider than r²SCAN's, as it was by 1.5 to 2 eV in our tests of three dioxides.", "With spin–orbit coupling a gap in r²SCAN is usually too narrow, so it needn't be nearer the real one than the gap without."], "caution": "Some of these results are doubtful; see the notes after them.", "values": {"magnetic_order": "antiferromagnetic", "kind_of_order_is_decided_in_this_method": true, "net_moment_μB_per_formula_unit": 0.0, "site_moments_μB": {"Pu": [4.37, -4.37]}, "with_spin_orbit": {"sizes_of_spin_moments_μB": {"Pu": 4.2}}, "without_it_on_the_same_k_points": {"sizes_of_spin_moments_μB": {"Pu": 4.37}}, "list_of_orders": [{"order": "the ground state's order (spins opposed in none of the Pu–Pu pairs at 6.05 Å, all at 6.08 Å and none at 6.51 Å)", "energy_meV_per_magnetic_atom": -1.8}, {"order": "spins opposed in none of the Pu–Pu pairs at 6.05 Å, all at 6.08 Å and all at 6.51 Å", "energy_meV_per_magnetic_atom": -1.8}, {"order": "spins opposed in all of the Pu–Pu pairs at 6.05 Å, half at 6.08 Å and all at 6.51 Å", "energy_meV_per_magnetic_atom": -1.4}, {"order": "spins opposed in all of the Pu–Pu pairs at 6.05 Å, half at 6.08 Å and none at 6.51 Å", "energy_meV_per_magnetic_atom": -1.1}, {"order": "parallel spins", "energy_meV_per_magnetic_atom": 0}]}, "structure": {"cell": {"a": 6.054, "b": 10.539, "c": 6.515, "beta": 108}, "sites": [["K", "2a", 0, 0, 0], ["K", "4g", 0, 0.3328, 0], ["Y", "4h", 0, 0.167, 0.5], ["Pu", "2d", 0, 0.5, 0.5], ["O", "4i", 0.2212, 0, 0.6875], ["O", "8j", 0.2327, 0.3288, 0.6878]], "relaxed_in": "r²SCAN", "starting_structure": "a calculated one from the Alexandria database"}, "ground_state": {"method": "r²SCAN", "program": "dft", "energy_above_hull_meV_per_atom": 4}, "notes_on_the_results": {"notes": ["By their coarse meshes of k-points, the list's energies can be several meV off.", "Spins are parallel out to 6.05 Å, and opposed in all of the Pu–Pu pairs at 6.08 Å and in none at 6.51 Å. The spins form alternating (010) layers, 5.3 Å apart. With its spins parallel, the net moment is 5.00 μB per formula unit, which counts the spin outside the spheres too.", "This is the lowest state found from six collinear starts. The list's distances and energies, per Pu, are from rougher runs with fewer k-points, on the structure relaxed from parallel spins. With the full k-points, and relaxed only where that promised a gain, this state lies 1.7 meV per Pu below parallel spins. Relaxing this order promised next to no gain, so its structure is the one to which the parallel start relaxed. The list leaves out further states, from 0.0 up."]}}